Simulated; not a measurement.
{"formula": "KBS2", "space_group": "R-3c", "property": "Bader charges", "method": {"name": "r²SCAN, with Bader's analysis of the density", "program": "our DFT code", "known_error": "In our tests on over 100 crystals, our DFT code's and VASP's mean charges of an element differed by 0.01 e in the median, and by about 0.3 e at most, in perchlorates, where our DFT code's match a calculation with all the electrons."}, "notes": ["A Bader charge is not an oxidation state: in a salt it's usually smaller, and in an alloy it also counts how the atoms share the space.", "Our own script averages the atoms' charges, and gives any maximum of the density on a bond between two like atoms of a non-metal or metalloid to those atoms.", "The remaining notes are on the crystal's structure and ground state.", "The gap in r²SCAN is typically 20 to 30% too narrow, by our tests."], "values": {"mean_charges_e": {"K": 0.84, "B": 1.77, "S": -1.31}, "mean_basin_volumes_Å3": {"K": 22.1, "B": 4.7, "S": 36.4}}, "structure": {"cell": {"a": 15.622, "c": 8.484}, "sites": [["K", "18e", 0.4509, 0, 0.25], ["B", "18e", 0.1152, 0, 0.25], ["S", "18e", 0.2285, 0, 0.25], ["S", "18e", 0.8806, 0, 0.25]], "relaxed_in": "r²SCAN", "starting_structure": "a measured one from the Crystallography Open Database"}, "ground_state": {"method": "r²SCAN", "program": "our DFT code", "energy_above_hull_meV_per_atom": 0, "magnetic_order": "none"}, "run_times": {"this_property": ["Our DFT code, r²SCAN single point with Bader charges (24 atoms, 80 k-points): 31 s on 4 vCPUs (AMD EPYC)."]}}